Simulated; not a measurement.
{"formula": "Ca2PbNpO6", "space_group": "R3", "property": "magnetic ground state among collinear orders", "method": {"name": "r²SCAN", "program": "dft", "known_error": "On compounds of Ce, Yb and the actinides in our tests, it told rightly whether a magnet has a net moment or is an antiferromagnet in 29 of 41, and gave moments to 30 of 43 that have no magnetic order."}, "notes": ["The moments are spins alone, and a site's is that within a sphere whose radius is about 0.4 of its atom's shortest bond.", "A label such as O1 counts that element's sites, in the structure's order.", "The values with spin–orbit coupling rest on a further run, with no atom moved and the spins started along c. All the others leave it out. A small change in an actinide's spin doesn't show that the coupling matters little.", "A partly filled 5f shell has several states in r²SCAN, and a calculation can end in one that is up to 0.1 eV per atom above the lowest, with another gap and another ranking of the magnetic orders.", "The moments on neptunium are the spins alone, without the orbital moment, which opposes the spin and is usually as large or larger. The real moments on neptunium, and their order, may be quite different, or they may vanish.", "r²SCAN puts the filled 5f levels of neptunium too high and the empty ones too low, so the real gap may be much wider than r²SCAN's, as it was by 1.5 to 2 eV in our tests of three dioxides.", "With spin–orbit coupling a gap in r²SCAN is usually too narrow, so it needn't be nearer the real one than the gap without."], "caution": "Some of these results are doubtful; see the notes after them.", "structure": {"cell": {"a": 5.889, "c": 15.561}, "sites": [["Ca", "3a", 0, 0, 0], ["Ca", "3a", 0, 0, 0.4854], ["Pb", "3a", 0, 0, 0.2145], ["Np", "3a", 0, 0, 0.695], ["O", "9b", 0.0096, 0.7328, 0.6096], ["O", "9b", 0.0156, 0.3727, 0.4273]], "relaxed_in": "r²SCAN", "starting_structure": "a calculated one from the Alexandria database"}, "values": {"magnetic_order": "antiferromagnetic", "kind_of_order_is_decided_in_this_method": false, "net_moment_μB_per_formula_unit": 0.0, "site_moments_μB": {"Np": [1.04, -1.04], "O1": [0.04, -0.04], "O2": [0.04, -0.04]}, "with_spin_orbit": {"sizes_of_spin_moments_μB": {"Np": 0.96}}, "without_it_on_the_same_k_points": {"sizes_of_spin_moments_μB": {"Np": 1.04}}, "list_of_orders": [{"order": "the ground state's order (spins opposed in 2/3 of the Np–Np pairs at 5.89 Å and 1/3 at 6.20 Å)", "energy_meV_per_magnetic_atom": -0.5}, {"order": "spins opposed in none of the Np–Np pairs at 5.89 Å and all at 6.20 Å", "energy_meV_per_magnetic_atom": -0.3}, {"order": "parallel spins", "energy_meV_per_magnetic_atom": 0}, {"order": "spins opposed in 2/3 of the Np–Np pairs at 5.89 Å and 2/3 at 6.20 Å", "energy_meV_per_magnetic_atom": 0.1}]}, "ground_state": {"method": "r²SCAN", "program": "dft", "energy_above_hull_meV_per_atom": 64}, "notes_on_the_results": {"notes": ["By their coarse meshes of k-points, the list's energies can be several meV off.", "The lowest orders that were compared lie within 1 meV per magnetic atom of each other, so in this method the crystal would order only below about 10 K, if at all, unless other pairs of spins couple more strongly.", "The magnetic order is undecided, since the lowest states are too close to rank with confidence. One of them has a net moment of 1.0 μB per formula unit, and the values are for another. Spins are opposed in 2/3 of the Np–Np pairs at 5.89 Å and in 1/3 at 6.20 Å. The spins form alternating (101) layers, 4.8 Å apart.", "This is the lowest state found from five collinear starts. The list's distances and energies, per Np, are from rougher runs with fewer k-points, on the structure relaxed from parallel spins. With the full k-points, and relaxed only where that promised a gain, this state lies 0.5 meV per Np below parallel spins. Relaxing this order promised next to no gain, so its structure is the one to which the parallel start relaxed. The gap depends on the order: in r²SCAN and on the same k-points, another state, with a net moment of 1.0 μB per formula unit, has a gap that is 0.07 eV narrower. The list leaves out the state without moments, which lies at +653."]}}